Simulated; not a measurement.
{"formula": "CsSr2NpO5", "space_group": "Immm", "property": "magnetic ordering temperature, exchange couplings and magnons", "method": {"name": "r²SCAN+U (U = 1 eV on Np) fit to collinear orders' energies, with a classical Monte Carlo", "program": "The DFT code and UppASD 6.0.2", "known_error": "Our tests had too few crystals with such spins to give its error."}, "notes": ["The couplings are from the energies of collinear orders, with the relaxed crystal held. 16 runs were made, in cells of up to 36 atoms. The k-meshes have 15 to 30 points.", "The Curie–Weiss temperature is much rougher than an ordering temperature, and can have the wrong sign where couplings compete.", "With the same couplings, quantum spins S would have mean-field and Curie–Weiss temperatures (S + 1)/S times as large as these classical ones.", "With a U the couplings and magnons may still be too strong. Classical spins order too low, which can hide that in the temperature.", "The remaining notes are on the crystal's structure and ground state.", "The ground state's moments on neptunium are the spins alone, without the orbital moments that spin–orbit coupling brings. The real moments on neptunium, and their order, may be quite different, or they may vanish.", "With spin–orbit coupling a gap in r²SCAN+U is usually too narrow, so it needn't be nearer the real one than the gap without.", "r²SCAN+U can choose the wrong magnetic order, or give one to a crystal that really has none."], "caution": "Some of these results are doubtful; see the notes after them.", "structure": {"cell": {"a": 4.42, "b": 6.458, "c": 11.578}, "sites": [["Cs", "2a", 0, 0, 0], ["Sr", "4j", 0.5, 0, 0.277], ["Np", "2c", 0.5, 0.5, 0], ["O", "2d", 0.5, 0, 0.5], ["O", "8l", 0, 0.2148, 0.3614]], "relaxed_in": "r²SCAN+U (U = 1 eV on Np)", "starting_structure": "a calculated one from the Alexandria database"}, "values": {"neel_temperature_K": null}, "ground_state": {"method": "r²SCAN+U", "program": "dft", "energy_above_hull_meV_per_atom": 21, "magnetic_order": "antiferromagnetic"}, "notes_on_the_results": {"notes": ["Because of the f moments of Np, none of the figures below is given as a value.", "They are fitted to E = −Σ J e·e over pairs of unit vectors, so a positive J favours parallel spins. There are 5 couplings, out to 8.8 Å, which take in those of longer bonds. The fit misses the energies by 0.00 meV per spin, where those energies span 4.0 meV per spin. The spins are Np 2.0 μB, by the orders' net moments. Spin–orbit coupling is left out, and the functional describes the f moments of Np badly, so what follows may be far from the truth.", "The chief couplings in meV, each with the first atom's number of such neighbours and how their spins lie: Np–Np −1.96 (2 at 4.42 Å, opposed), 0.00 (2 at 6.46 Å, parallel), −0.01 (8 at 6.99 Å, half opposed), −0.02 (4 at 7.83 Å, opposed), −0.02 (2 at 8.84 Å, parallel).", "All of one atom's couplings add up to: Np +3.95 meV. In such a sum each counts as positive where it favours this order. In the model, parallel spins lie 4.0 meV per spin above this order, with the structure held.", "In the model this order is stable against every small turn, so no spiral, canting or other order lies lower.", "In a classical Monte Carlo (UppASD) it orders at 1.9 K, against 15 K in mean field. In one direction its order has next to no stiffness, since its layers or chains are hardly coupled or since couplings cancel, and a lone layer or chain of such spins never quite orders. So the Monte Carlo's figure is only an estimate: the temperature at which the order spreads across the finite sample that was simulated, or across one of its layers. Whether and where the real crystal orders would depend on its anisotropy and on quantum fluctuations, which are left out. The Curie–Weiss temperature is −16 K for these classical spins.", "Magnons, by UppASD's linear spin-wave theory without anisotropy: their band is 3.9 meV wide, and long waves travel at 2.6 km/s in the fastest direction. The long waves' speed in the slowest direction couldn't be settled."]}, "run_times": {"this_property": ["r²SCAN+U single point, 8 runs (18 atoms, 30 k-points, spin-polarised): 26 to 57 s each on 4 vCPUs (Intel Xeon), summing to 5.3 min.", "r²SCAN+U single point, 8 runs (36 atoms, spin-polarised): from 26 s (15 k-points) to 61 s (18 k-points) on 16 vCPUs (Intel Xeon), summing to 5.5 min.", "UppASD, classical Heisenberg Monte Carlo temperature scan with the model's ground state and spin waves (2 spins and 18 couplings per cell, supercells of some thousands of spins): 34 s on 16 vCPUs (AMD EPYC).", "Together these used 2.0 vCPU-hours."]}}